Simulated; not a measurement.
{"formula": "FeNiGaAl", "space_group": "Pmmm", "property": "electric field gradients and quadrupole couplings", "method": {"name": "r²SCAN", "program": "our DFT code", "known_error": "In our tests on 74 crystals, none a known magnet or with a U, 83 quadrupole couplings lay typically 10% from the measured ones, but small ones can be far off, and in four salts with nearly degenerate d orbitals Fe's Mössbauer splittings were mostly 1.6 to 3 times too large."}, "notes": ["The gradients are for atoms at rest. Vzz is the tensor's principal value of largest size. A coupling is the size of eQVzz/h, for the isotope's tabulated quadrupole moment Q (Stone, IAEA, INDC(NDS)-0833, 2021).", "The gradient at Ni is less sure than the known error says. In our repeats of gradients over 0.3 × 10²¹ V/m² that passed our other checks, our DFT code's and VASP's sizes differed by over a quarter at 17 of 48 sites of Ni and 12 of 44 of Ir, against 4% of all others.", "The gradients are those of the magnetic state, whose order, uneven filling of the orbitals or slight distortion can give a site a gradient or an asymmetry that the structure's symmetry forbids. Where it makes a site's atoms differ, the largest is given. An NQR line leaves out the hyperfine field of that order, which would split it.", "The remaining notes are on the crystal's structure and ground state.", "r²SCAN puts the magnetic metals Cr, Fe and Co too low in energy beside many of their compounds, so one that has been made can seem unstable, most of all where that element is among its competing phases.", "r²SCAN can give a metal moments that are too large, or that the real one lacks, and can choose the wrong order."], "caution": "Some of these results are doubtful; see the notes after them.", "values": {"sites": {"Fe": {"Vzz_1e21_V_per_m2": 1.5, "asymmetry": 0.82}, "Ni": {"Vzz_1e21_V_per_m2": 1.7, "asymmetry": 0.0, "isotope": "61Ni", "quadrupole_coupling_size_MHz": 6.67, "highest_NQR_line_MHz": 3.33}, "Ga": {"Vzz_1e21_V_per_m2": -3.85, "asymmetry": 0.27, "isotope": "69Ga", "quadrupole_coupling_size_MHz": 15.9, "highest_NQR_line_MHz": 8.04}, "Al": {"Vzz_1e21_V_per_m2": 1.04, "asymmetry": 0.05, "Vzz_axis": "along b", "isotope": "27Al", "quadrupole_coupling_size_MHz": 3.69, "highest_NQR_line_MHz": 1.11}}}, "structure": {"cell": {"a": 2.914, "b": 4.061, "c": 4.078}, "sites": [["Fe", "1a", 0, 0, 0], ["Ni", "1g", 0, 0.5, 0.5], ["Ga", "1f", 0.5, 0.5, 0], ["Al", "1d", 0.5, 0, 0.5]], "relaxed_in": "r²SCAN", "starting_structure": "a calculated one from the Alexandria database"}, "ground_state": {"method": "r²SCAN", "program": "our DFT code", "energy_above_hull_meV_per_atom": 61, "magnetic_order": "antiferromagnetic"}, "notes_on_the_results": {"notes": ["By Löwdin's projections, Al's p orbital along the axis of Vzz holds 0.78 electrons, and the two across it 0.81 each on average. These counts move charge from anions to cations, so they compare only between sites with like neighbours, and to about 0.03 electron. In our tests an imbalance of under 0.2 electron followed the gradient poorly.", "At Fe, Ni and Ga, a coarser mesh of k-points may change the gradient by up to a quarter, or by 0.04 × 10²¹ V/m² where it is small.", "Where the asymmetry is near 1, Vzz's sign and axis say little."]}, "run_times": {"this_property": ["Our DFT code, r²SCAN single point with electric field gradients, 2 runs (8 atoms, spin-polarised): 19 s (13×13×13 k-mesh) and 56 s (4,000 k-points) on 16 vCPUs (AMD EPYC).", "Our DFT code, r²SCAN single point (8 atoms, 864 k-points, spin-polarised): 22 s on 16 vCPUs (AMD EPYC).", "Together these used 26 vCPU-minutes."]}}